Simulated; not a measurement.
{"material": "amorphous SiO₂/largely crystalline HfO₂ with an oxide layer of 75% Nb and 25% Y", "family": "dipole layers between amorphous silica and largely crystalline hafnia", "design": {"dopant": "Y", "codopant": "Nb", "share": 75}, "added_cations_1e14_per_cm2": {"Nb": 5.44, "Y": 1.81}, "method": "Learned potentials made this structure. NEP89 quenched the two films, and PET-MAD relaxed them, and then, with every mass set to 25 u, melted the middle of the stack at 5000 K, held it at 3200 K for 4.5 ps, cooled it to 1400 K in 9 ps and then to 100 K, and relaxed it. r²SCAN at 500 eV (PAW, Γ point, dipole correction) then relaxed it for up to 12 steps, towards 0.12 eV/Å. Atoms tagged 0 stayed where the potentials put them, and those tagged 2 moved as one body. The undoped stacks' and crystalline oxides' values were calculated beforehand in the DFT code, with the same PAW files. A threshold shift is the vacuum step of a blank, which is the same stack with a layer of HfO₂, less this stack's.", "check_against_measurements": "This method missed its check: for six elements, differences between mean shifts were 0.32 V off, where 0.25 was allowed and predicting no change gives 0.44. That supports a large change's direction, and not its size. The other quantities are unchecked. No measured shift was compared for Nb. Measured with Y alone, in other stacks: −0.14 V for 0.1 nm of its oxide, and −0.22 V for 0.7 nm (Zheng et al., IEEE Transactions on Electron Devices, 2022).", "limits": "There is no silicon channel, gate metal or fixed charge, and the layer was put at the interface by hand. The potentials have no explicit long-range electrostatics. PET-MAD's energies favour large dipoles more than r²SCAN's do, so it probably exaggerates differences between layers. The slab's free faces can set its gap. The melt's height is fixed by an assumed volume for each oxide, which the added thickness mostly repeats.", "note": "This is one small glass. Its step scatters from glass to glass by 0.6 to 1.2 V, depending on the layer, so only the mean of many is a prediction. A state's shares are as the DFT code divides it among the atoms, and another division would give other shares.", "zero_of_the_shifts": "The blank only adds HfO₂ to HfO₂, which should shift nothing, yet its vacuum step lies 0.26 ± 0.05 V from that of the stack with no layer, for an unknown cause. So the zero of these shifts is unsure by about that much, and those from the blank were mostly more negative than the measured ones. This layer's mean shift is negative from the blank and positive from the stack with no layer, so the calculation doesn't show which way it moves a threshold.", "threshold_shift_of_all_cells_V": {"mean": -0.268, "standard_error": 0.062, "cells": 126, "mean_from_the_stack_with_no_layer": 0.007}, "r2SCAN": {"vacuum_step_hafnia_less_silica_eV": -1.208, "slab_gap_eV": 3.282, "highest_filled_state_shares": {"Si": 0.0, "O": 0.94, "Hf": 0.03, "Y": 0.0, "Nb": 0.03}, "lowest_empty_state_shares": {"Si": 0.0, "O": 0.3, "Hf": 0.05, "Y": 0.0, "Nb": 0.64}, "threshold_shift_V": -0.813, "largest_force_left_eV_per_angstrom": 0.115, "dopants": {"Nb": {"effective_coordination_number": 4.83, "oxygen_bond_angstrom": 1.944, "share_of_its_oxygens_on_Si": 0.09, "share_of_its_oxygens_on_Hf": 0.72}, "Y": {"effective_coordination_number": 5.41, "oxygen_bond_angstrom": 2.281, "share_of_its_oxygens_on_Si": 0.1, "share_of_its_oxygens_on_Hf": 0.3}}, "Si_O_Si_bridges": 46, "oxygens_on_one_Si": 4, "O_O_bonds": 0}, "structure_from_the_learned_potentials": {"cell_angstrom": [10.5, 10.5, 30.0], "elements": "Si O O Si O O Si O O O O O O O O O O O Si Si O Si O O O O Si Si O O Si O O Si Si O Si O Si Si O O O O Si Si O O O O O O O Si Si O O O Si Si Si O O Si O O O Si O O O Si O Hf Hf O Hf O O O Hf O O Hf O O O O O O Hf Hf Hf O O O O Hf O Hf Hf O O Hf Hf O O Hf O Hf Hf O Hf O Hf O Hf O O O O O Hf O O Hf O O O Hf O O O O O O O O O O O Hf O Hf Y O Nb Y O O O O Nb O O O O O O O Nb O O O O Nb O Nb Nb O", "tags": "11011001011100100110111101100100010001010000011110010010001101101000101011122212211221222112121122221112122112222112111122112212112121122122111211111111111111111111111111", "positions_angstrom": [[5.269, 9.653, 11.16], [3.604, 6.792, 9.907], [6.627, 9.704, 5.606], [9.204, 2.434, 12.021], [7.92, 5.991, 12.54], [6.718, 4.893, 7.8], [4.509, 2.993, 8.513], [5.89, 2.908, 9.344], [7.6, 8.615, 7.897], [10.216, 1.206, 12.363], [5.37, 5.856, 11.682], [4.066, 9.944, 10.125], [5.556, 5.339, 5.462], [1.045, 4.351, 6.123], [0.836, 10.081, 10.512], [8.348, 3.036, 8.463], [1.243, 9.675, 5.737], [7.446, 4.626, 10.431], [1.199, 6.177, 11.386], [0.204, 8.68, 6.513], [4.709, 8.302, 11.887], [6.227, 1.677, 12.816], [2.204, 0.225, 12.731], [0.836, 7.425, 10.4], [4.457, 6.346, 7.582], [6.245, 1.624, 14.445], [4.098, 6.849, 11.446], [7.862, 9.688, 6.682], [9.864, 2.401, 6.426], [1.278, 4.771, 10.562], [4.021, 10.445, 8.622], [7.293, 3.114, 6.014], [2.915, 6.08, 5.489], [0.803, 3.259, 10.093], [3.371, 5.82, 8.645], [4.822, 3.277, 6.933], [7.117, 3.914, 9.043], [6.616, 9.582, 10.272], [1.555, 5.878, 6.379], [6.948, 5.929, 11.242], [3.652, 4.265, 9.062], [3.831, 10.454, 5.502], [1.917, 5.953, 7.96], [3.85, 1.557, 8.712], [6.113, 4.17, 6.461], [1.149, 0.736, 11.65], [7.117, 7.112, 10.148], [0.075, 6.01, 12.54], [5.494, 0.281, 12.299], [1.891, 1.73, 6.355], [5.171, 9.845, 7.641], [1.653, 2.083, 10.825], [8.015, 0.734, 7.171], [0.844, 2.901, 6.859], [9.255, 5.312, 13.205], [9.223, 9.119, 6.004], [2.683, 10.059, 7.787], [0.941, 3.118, 8.473], [0.197, 8.806, 9.759], [7.616, 8.528, 9.54], [2.395, 0.167, 6.3], [3.384, 1.795, 15.329], [10.285, 0.159, 17.445], [8.362, 2.306, 6.992], [7.653, 1.897, 12.054], [4.749, 7.971, 5.583], [0.517, 7.113, 6.121], [4.431, 6.442, 5.968], [9.108, 8.789, 10.079], [0.293, 8.938, 8.12], [9.766, 3.042, 10.611], [5.069, 9.499, 6.041], [5.352, 5.284, 18.774], [3.086, 6.177, 15.108], [6.661, 5.296, 17.081], [3.685, 9.121, 22.718], [4.802, 7.372, 23.007], [6.167, 0.37, 24.479], [5.561, 7.969, 18.143], [3.683, 5.626, 22.719], [4.8, 0.371, 23.004], [1.414, 9.649, 15.517], [2.603, 2.383, 18.717], [7.466, 9.115, 24.108], [3.685, 2.123, 22.717], [10.24, 7.092, 20.86], [8.935, 5.618, 22.719], [6.211, 2.115, 22.521], [8.61, 0.365, 24.53], [8.523, 4.383, 17.047], [9.171, 7.462, 19.208], [2.217, 9.12, 24.112], [1.192, 5.562, 20.367], [3.361, 3.873, 24.531], [2.364, 3.866, 20.822], [10.281, 3.906, 20.811], [8.61, 3.864, 24.529], [4.799, 3.874, 23.005], [8.614, 7.367, 24.536], [7.462, 2.115, 24.105], [3.803, 7.142, 18.929], [2.347, 7.941, 17.647], [10.407, 5.489, 18.653], [2.214, 2.122, 24.107], [3.859, 3.87, 19.4], [0.918, 3.872, 24.481], [8.936, 9.115, 22.718], [1.747, 9.124, 20.581], [9.946, 7.548, 17.138], [10.054, 7.367, 23.01], [10.05, 3.867, 23.006], [0.965, 9.11, 22.528], [7.465, 5.616, 24.108], [7.851, 5.848, 18.826], [6.327, 9.228, 20.158], [3.366, 7.374, 24.538], [1.218, 2.225, 20.411], [0.361, 8.965, 19.175], [2.407, 0.568, 20.51], [10.26, 0.56, 20.744], [6.213, 9.113, 22.524], [6.173, 7.367, 24.481], [6.512, 2.021, 20.408], [5.099, 3.938, 20.963], [6.168, 3.87, 24.479], [2.214, 5.622, 24.111], [5.087, 0.428, 20.922], [0.961, 2.115, 22.523], [5.056, 7.224, 20.736], [9.042, 3.862, 19.055], [6.212, 5.617, 22.523], [5.604, 10.373, 18.576], [0.962, 5.616, 22.525], [7.566, 7.57, 20.538], [2.724, 0.094, 17.614], [3.36, 0.373, 24.529], [8.934, 2.114, 22.715], [5.283, 9.758, 15.717], [0.923, 7.366, 24.486], [0.919, 0.372, 24.48], [7.624, 0.287, 20.606], [6.522, 5.744, 20.459], [2.673, 5.419, 18.846], [10.05, 0.366, 23.006], [3.302, 10.135, 14.46], [9.273, 3.698, 13.048], [9.185, 0.434, 19.13], [1.396, 1.746, 16.951], [3.938, 7.898, 14.678], [1.223, 6.391, 15.608], [8.249, 9.282, 18.775], [7.565, 3.86, 20.439], [0.86, 8.882, 17.113], [3.674, 4.48, 14.36], [9.296, 5.587, 14.799], [2.363, 7.216, 20.565], [5.089, 2.274, 18.98], [5.138, 2.9, 12.764], [10.495, 2.32, 18.766], [8.045, 1.953, 18.829], [5.352, 8.051, 16.227], [4.242, 6.327, 16.702], [0.714, 3.862, 16.386], [2.662, 6.477, 12.207], [6.826, 6.905, 15.897], [3.924, 0.517, 19.001], [5.716, 3.848, 16.112], [4.754, 2.942, 14.741], [10.297, 5.414, 16.419], [3.606, 9.125, 19.646]]}, "structure_after_r2SCAN": {"cell_angstrom": [10.5, 10.5, 30.0], "elements": "Si O O Si O O Si O O O O O O O O O O O Si Si O Si O O O O Si Si O O Si O O Si Si O Si O Si Si O O O O Si Si O O O O O O O Si Si O O O Si Si Si O O Si O O O Si O O O Si O Hf Hf O Hf O O O Hf O O Hf O O O O O O Hf Hf Hf O O O O Hf O Hf Hf O O Hf Hf O O Hf O Hf Hf O Hf O Hf O Hf O O O O O Hf O O Hf O O O Hf O O O O O O O O O O O Hf O Hf Y O Nb Y O O O O Nb O O O O O O O Nb O O O O Nb O Nb Nb O", "tags": "11011001011100100110111101100100010001010000011110010010001101101000101011122212211221222112121122221112122112222112111122112212112121122122111211111111111111111111111111", "positions_angstrom": [[5.308, 9.662, 11.129], [3.593, 6.801, 9.899], [6.627, 9.704, 5.606], [9.247, 2.484, 11.974], [7.927, 6.094, 12.432], [6.718, 4.893, 7.8], [4.509, 2.993, 8.513], [5.891, 2.911, 9.341], [7.6, 8.615, 7.897], [10.296, 1.3, 12.364], [5.37, 5.84, 11.636], [4.084, 9.934, 10.116], [5.556, 5.339, 5.462], [1.045, 4.351, 6.123], [0.774, 10.165, 10.458], [8.348, 3.036, 8.463], [1.243, 9.675, 5.737], [7.464, 4.635, 10.415], [1.24, 6.223, 11.34], [0.204, 8.68, 6.513], [4.785, 8.292, 11.833], [6.284, 1.71, 12.679], [2.285, 0.236, 12.593], [0.908, 7.495, 10.389], [4.457, 6.346, 7.582], [6.292, 1.753, 14.298], [4.13, 6.866, 11.416], [7.862, 9.688, 6.682], [9.864, 2.401, 6.426], [1.361, 4.827, 10.512], [4.021, 10.445, 8.622], [7.293, 3.114, 6.014], [2.915, 6.08, 5.489], [0.863, 3.312, 10.078], [3.371, 5.82, 8.645], [4.822, 3.277, 6.933], [7.117, 3.914, 9.043], [6.658, 9.608, 10.247], [1.555, 5.878, 6.379], [6.935, 5.952, 11.173], [3.652, 4.265, 9.062], [3.831, 10.454, 5.502], [1.917, 5.953, 7.96], [3.85, 1.557, 8.712], [6.113, 4.17, 6.461], [1.187, 0.79, 11.594], [7.052, 7.11, 10.056], [0.088, 6.022, 12.441], [5.54, 0.291, 12.25], [1.891, 1.73, 6.355], [5.171, 9.845, 7.641], [1.713, 2.138, 10.799], [8.015, 0.734, 7.171], [0.844, 2.901, 6.859], [9.237, 5.382, 13.085], [9.223, 9.119, 6.004], [2.683, 10.059, 7.787], [0.941, 3.118, 8.473], [0.198, 8.836, 9.752], [7.622, 8.526, 9.524], [2.395, 0.167, 6.3], [3.356, 1.957, 15.038], [10.281, 0.173, 17.137], [8.362, 2.306, 6.992], [7.726, 1.885, 11.932], [4.749, 7.971, 5.583], [0.517, 7.113, 6.121], [4.431, 6.442, 5.968], [9.116, 8.722, 10.083], [0.293, 8.938, 8.12], [9.829, 3.114, 10.587], [5.069, 9.499, 6.041], [5.32, 5.335, 18.414], [3.069, 6.297, 14.767], [6.665, 5.378, 16.754], [3.633, 9.16, 22.323], [4.751, 7.412, 22.612], [6.116, 0.409, 24.084], [5.599, 7.997, 17.819], [3.632, 5.666, 22.324], [4.748, 0.411, 22.609], [1.304, 9.724, 15.183], [2.542, 2.409, 18.316], [7.414, 9.155, 23.713], [3.633, 2.163, 22.322], [10.21, 7.12, 20.481], [8.884, 5.658, 22.324], [6.16, 2.155, 22.126], [8.558, 0.405, 24.135], [8.499, 4.398, 16.732], [9.128, 7.526, 18.86], [2.166, 9.159, 23.717], [1.17, 5.6, 19.993], [3.309, 3.913, 24.136], [2.324, 3.898, 20.42], [10.244, 3.942, 20.432], [8.558, 3.904, 24.134], [4.748, 3.914, 22.61], [8.563, 7.407, 24.141], [7.411, 2.154, 23.71], [3.779, 7.178, 18.518], [2.336, 8.008, 17.247], [10.393, 5.504, 18.288], [2.163, 2.161, 23.712], [3.812, 3.908, 18.996], [0.867, 3.912, 24.086], [8.885, 9.155, 22.323], [1.763, 9.142, 20.212], [9.881, 7.576, 16.807], [10.002, 7.407, 22.615], [9.998, 3.906, 22.61], [0.914, 9.15, 22.132], [7.413, 5.656, 23.713], [7.841, 5.893, 18.494], [6.262, 9.249, 19.766], [3.315, 7.414, 24.143], [1.181, 2.255, 20.016], [0.379, 8.974, 18.816], [2.36, 0.599, 20.077], [10.195, 0.614, 20.355], [6.162, 9.153, 22.128], [6.121, 7.407, 24.086], [6.451, 2.049, 20.022], [5.038, 3.973, 20.566], [6.117, 3.91, 24.084], [2.163, 5.662, 23.716], [5.033, 0.471, 20.527], [0.91, 2.155, 22.128], [5.017, 7.275, 20.358], [8.986, 3.875, 18.711], [6.161, 5.657, 22.128], [5.593, 10.435, 18.186], [0.911, 5.655, 22.13], [7.527, 7.626, 20.18], [2.845, 0.161, 17.067], [3.309, 0.413, 24.134], [8.882, 2.154, 22.32], [5.41, 9.828, 15.398], [0.872, 7.406, 24.091], [0.867, 0.411, 24.085], [7.564, 0.325, 20.223], [6.475, 5.791, 20.087], [2.632, 5.463, 18.448], [9.999, 0.406, 22.61], [3.326, 10.252, 14.386], [9.224, 3.762, 12.985], [9.121, 0.492, 18.765], [1.329, 1.778, 16.557], [3.922, 8.043, 14.442], [1.222, 6.406, 15.34], [8.222, 9.326, 18.401], [7.505, 3.896, 20.076], [0.791, 8.895, 16.748], [3.754, 4.625, 14.064], [9.23, 5.729, 14.644], [2.36, 7.237, 20.188], [5.034, 2.315, 18.583], [5.196, 2.92, 12.517], [10.432, 2.353, 18.388], [7.974, 1.999, 18.456], [5.402, 8.119, 15.89], [4.258, 6.412, 16.362], [0.685, 3.86, 16.026], [2.692, 6.526, 12.211], [6.836, 6.953, 15.528], [3.904, 0.567, 18.566], [5.692, 3.919, 15.878], [4.764, 3.056, 14.472], [10.309, 5.43, 16.181], [3.594, 9.167, 19.233]]}, "run_times": ["melt and quench of 2 cells with the learned potential PET-MAD, 64 runs (170 atoms): 3,307 to 7,091 s each on 4 vCPUs (AMD EPYC, Intel Xeon).", "r²SCAN relaxation, 127 runs (170 atoms): 112 to 1,051 s each on 16 vCPUs (AMD EPYC, Intel Xeon).", "HSE06 single point, 4 runs (170 atoms): 429 to 949 s each on 16 vCPUs (AMD EPYC, Intel Xeon)."]}